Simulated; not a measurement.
{"formula": "Ti6Zn2CN", "space_group": "Fm-3m", "property": "optical response and colour of a metal", "method": {"name": "r²SCAN", "program": "dft", "known_error": "In our tests on 21 metals, its reflectance near 633 nm missed the measured one by 4 percentage points in the median, but by 19 to 28 in copper, TiN and AuAl₂, and in an earlier test by 38 in VN."}, "notes": ["The spectrum is that of independent particles, without local fields or spin–orbit coupling. The free electrons' damping isn't calculated, but taken as 0.1 eV. The transitions between bands are smeared by 0.1 eV, and their lifetimes, which would smooth peaks and dips, are left out.", "A reflectance is a flat surface's at normal incidence, and the colour is that of its mirror reflection in daylight. They and ε are means over polarisations. The film is free-standing and has that mean ε, and the sunlight is AM1.5G. The sphere is far smaller than the wavelength, and a value for a range is a mean over photon energy. The dip is the lowest clear local minimum from 390 to 750 nm, and its place is only rough.", "These are the figures of the magnetic order that is given, and can change much with that order. The plasma energy and colour can be far off if the moments are false.", "The lowest plasmon is taken as the first energy at which ε₁ rises through zero with an ε₂ under 2, or under 5 if that zero is sharp. The strongest peak of energy loss can lie far higher. Over 8 eV ε₁ often grazes zero, so the plasmon can be many eV wide, and another zero could have counted. Its energy hasn't been tested against measurement."], "caution": "The crystal's structure or ground state is in some doubt; see the notes after the results.", "values": {"unscreened_plasma_energy_of_free_electrons_eV": 3.35, "lowest_plasmon_eV": 15.76, "interband_onset_eV": null, "reflectance_percent": {"450 nm": 51, "550 nm": 54, "633 nm": 56, "650 nm": 57}, "permittivity_at_633_nm": {"ε1": 3.9, "ε2": 26}, "dip_in_reflectance": {"wavelength_nm": 390, "reflectance_percent": 46}, "interband_ε2": {"0.5 eV": 7.3, "0.75 eV": 16, "1 eV": 16, "1.25 eV": 18, "1.5 eV": 21, "2 eV": 24, "3 eV": 13, "5 eV": 7.4}, "colour_CIELAB": {"L*": 79, "a*": -4, "b*": 2, "C*": 4}, "sunlight_absorbed_by_an_opaque_piece_percent": 48, "daylight_through_a_10_nm_film_percent": 18, "absorption_of_a_small_sphere_in_water_um2_per_um3": {"400 to 700 nm": 14, "700 to 1350 nm": 3.6}, "mean_interband_ε2_from_800_to_2500_nm": 17}, "structure": {"cell": {"a": 8.234}, "sites": [["Ti", "24e", 0.2506, 0, 0], ["Zn", "8c", 0.25, 0.25, 0.25], ["C", "4a", 0, 0, 0], ["N", "4b", 0.5, 0.5, 0.5]], "relaxed_in": "r²SCAN", "starting_structure": "a calculated one from the Alexandria database"}, "ground_state": {"method": "r²SCAN", "program": "dft", "energy_above_hull_meV_per_atom": 11, "magnetic_order": "ferromagnetic", "kind_of_order_is_decided_in_this_method": false}, "notes_on_the_results": {"notes": ["The mean ε₁ first rises through zero at 0.56 eV, but with an ε₂ of 16 that is too damped to count as a plasmon. The lowest zero that is sharp, or has little loss, is the plasmon at 15.76 eV.", "Up to 8 eV, the mean ε₂ of the transitions between bands has local peaks of 31 at 1.8 eV, 28 at 2.3 eV, 10 at 4.7 eV and 14 at 5.9 eV. It is already over 1 at 0.3 eV, the lowest energy that is looked at, so no onset is given. A clear window, in which it stays under 1 just above the plasmon, is looked for only where the plasmon lies under 5 eV.", "Between 0.5 and 5 eV, a small sphere of it in water absorbs with its most prominent peak at 3.71 eV, where its cross-section for each volume is 49 μm² per μm³ and ε is −1.5 + 7.5i. The sphere's plasmon needs ε₁ near −3.5 and a small ε₂.", "The remaining notes are on the crystal's structure and ground state.", "The magnetic order is undecided, since the lowest states are too close to rank with confidence. DFT often gives a metal weak moments that the real one lacks, so this one's may not be real."]}, "run_times": {"this_property": ["r²SCAN single point with independent-particle optics (10 atoms, 9×9×9 k-mesh, 74 empty bands, spin-polarised): 12 min on 4 vCPUs (AMD EPYC)."]}}